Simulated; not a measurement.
{"formula": "NaAgHfCl6", "space_group": "P-31c", "property": "effective masses", "method": {"name": "r²SCAN+rVV10 without spin–orbit coupling or phonons, as the bare bands' conductivity masses, averaged over each edge's carriers at 300 K", "program": "The DFT code and BoltzTraP2 26.3.1"}, "notes": ["A carrier's mass is the harmonic mean over directions.", "The distance to the next band is the least at one k-point, among the states within 0.1 eV of the edge.", "Spin–orbit coupling splits a degenerate valence top, and can make the holes' density-of-states mass lighter.", "Values are capped at 50 mₑ. A heavier mass is only rough, and the interpolation's noise can make it far too light.", "The remaining notes are on the crystal's structure and ground state.", "r²SCAN+rVV10 puts Cu's and Ag's filled d levels too high, so such a compound's gap is typically 1 to 2 eV too narrow, and can close."], "caution": "Some of these results are doubtful; see the notes after them.", "structure": {"cell": {"a": 6.642, "c": 11.801}, "sites": [["Na", "2b", 0, 0, 0], ["Ag", "2c", "1/3", "2/3", 0.25], ["Hf", "2d", "2/3", "1/3", 0.25], ["Cl", "12i", 0.0323, 0.3658, 0.6289]], "relaxed_in": "r²SCAN+rVV10", "starting_structure": "a calculated one from the Alexandria database"}, "values": {"electron_mass_mₑ": 4.3, "electron_masses_by_direction_mₑ": {"in the ab plane": 2.9, "along c": "over 50"}, "electron_density_of_states_mass_mₑ": 11, "effective_density_of_conduction_states_at_300_K_per_cm3": 9.4e+20, "conduction_bottom_at": "M", "distance_to_the_next_conduction_band_eV": 0.0, "hole_mass_mₑ": 15, "hole_masses_by_direction_mₑ": {"in the ab plane": 14, "along c": 17}, "hole_density_of_states_mass_mₑ": 20, "effective_density_of_valence_states_at_300_K_per_cm3": 2.2e+21, "valence_top_at": "Γ", "distance_to_the_next_valence_band_eV": 0.0}, "ground_state": {"method": "r²SCAN+rVV10", "program": "dft", "energy_above_hull_meV_per_atom": 11, "magnetic_order": "none"}, "notes_on_the_results": {"notes": ["Electrons, whose edge lies at M: 2.91 mₑ in the ab plane and 98 along c, with a harmonic mean of 4.29. Their density-of-states mass, with all bands and valleys, is 11.2 mₑ. At the edge's own wavevector, the next band lies 0.02 eV higher. Among the states within 0.1 eV of the edge, that vertical distance falls to zero.", "Two bands meet at the valence top, to within 5 meV."], "on_the_method": {"known_error": "We have no test on bands as narrow as its electrons' and holes', whose masses depend strongly on the functional, and whose real carriers often hop as small polarons."}}, "run_times": {"this_property": ["r²SCAN+rVV10 single point with band energies, 4 runs (18 atoms, 32 k-points): from 16 s (bands at 150 k-points) to 45 s (bands at 320 k-points) on 16 vCPUs (Intel Xeon), summing to 1.9 min.", "BoltzTraP2, band interpolation and Boltzmann transport (18 atoms, 10 bands, 134 irreducible k-points): 5 s on 4 vCPUs (AMD EPYC).", "Together these used 31 vCPU-minutes."]}}